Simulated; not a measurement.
{"formula": "Ga2GeTe4", "space_group": "I-42m", "property": "optical response and colour of a metal", "method": {"name": "r²SCAN+rVV10", "program": "dft", "known_error": "In our tests on 21 metals, its reflectance near 633 nm missed the measured one by 4 percentage points in the median, but by 19 to 28 in copper, TiN and AuAl₂, and in an earlier test by 38 in VN."}, "notes": ["The spectrum is that of independent particles, without local fields or spin–orbit coupling. The free electrons' damping isn't calculated, but taken as 0.1 eV. The transitions between bands are smeared by 0.1 eV, and their lifetimes, which would smooth peaks and dips, are left out.", "A reflectance is a flat surface's at normal incidence, and the colour is that of its mirror reflection in daylight. They and ε are means over polarisations. The film is free-standing and has that mean ε, and the sunlight is AM1.5G. The sphere is far smaller than the wavelength, and a value for a range is a mean over photon energy."], "caution": "Some of these results are doubtful; see the notes after them.", "values": {"unscreened_plasma_energy_of_free_electrons_eV": null, "polarisation_of_plasmon_and_onset": "none, as they are those of the mean ε", "lowest_plasmon_eV": null, "interband_onset_eV": 0.85, "reflectance_percent": {"450 nm": 39, "550 nm": 35, "633 nm": 36, "650 nm": 36}, "permittivity_at_633_nm": {"ε1": 13, "ε2": 6.9}, "interband_ε2": {"0.5 eV": 0.0, "0.75 eV": 0.04, "1 eV": 8.7, "1.25 eV": 6.8, "1.5 eV": 4.3, "2 eV": 7.1, "3 eV": 12, "5 eV": 10}, "colour_CIELAB": {"L*": 66, "a*": 1, "b*": -5, "C*": 5}, "sunlight_absorbed_by_an_opaque_piece_percent": 64, "daylight_through_a_10_nm_film_percent": 43, "width_of_hyperbolic_range_eV": 0.0, "absorption_of_a_small_sphere_in_water_um2_per_um3": {"400 to 700 nm": 7.1, "700 to 1350 nm": 3.0}, "mean_interband_ε2_from_800_to_2500_nm": 4.4}, "structure": {"cell": {"a": 5.954, "c": 12.863}, "sites": [["Ga", "4d", 0, 0.5, 0.25], ["Ge", "2a", 0, 0, 0], ["Te", "8i", 0.2173, 0.2173, 0.3736]], "relaxed_in": "r²SCAN+rVV10", "starting_structure": "a calculated one from the Alexandria database"}, "ground_state": {"method": "r²SCAN+rVV10", "program": "dft", "energy_above_hull_meV_per_atom": 132, "magnetic_order": "none"}, "notes_on_the_results": {"notes": ["In this method it is a semimetal, whose few free carriers depend on how the Fermi level is smeared. Their plasma energy comes out about 0.6 eV, which is too rough to count as a value, and the plasmon gets none either.", "Up to 8 eV, the mean ε₂ of the transitions between bands has local peaks of 10 at 1.1 eV and 16 at 3.8 eV. It first reaches 1 at 0.85 eV.", "Between 0.5 and 5 eV, a small sphere of it in water absorbs with its most prominent peak at 1.40 eV, where its cross-section for each volume is 4.2 μm² per μm³ and ε is 8.0 + 5.1i for the polarisation that absorbs most. By 5 eV that cross-section has risen further, to 52. The sphere's plasmon needs ε₁ near −3.5 and a small ε₂.", "From 4.19 eV to 4.81 eV, ε₁ is negative for one polarisation and positive for another. But to count as hyperbolic it has to be larger in size than ε₂ in both, and no such range is 0.05 eV wide. Within that stretch it comes nearest at 4.63 eV, where ε is −1.9 + 12i across c and 1.9 + 13i along c.", "The remaining notes are on the crystal's structure and ground state.", "The ground state's bands, in r²SCAN+rVV10, touch or overlap only slightly, and that functional can close a real gap."]}, "run_times": {"this_property": ["r²SCAN+rVV10 single point with independent-particle optics (7 atoms, 256 k-points, 115 bands, k·p interpolation between the k-points): 56 s on 4 vCPUs (Intel Xeon)."]}}